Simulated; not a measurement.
{"formula": "FeCo3", "space_group": "P2/m", "property": "plasma frequency and Fermi velocity", "method": {"name": "r²SCAN", "program": "The DFT code and BoltzTraP2 26.3.1", "known_error": "In our tests on 28 metals, its plasma frequencies missed the measured ones by 13% in the median and were mostly too high, most of all in the magnets Fe and FeSn, at 1.7 and 2.6 times the measured."}, "notes": ["The sums over the Fermi surface are at 300 K, without spin–orbit coupling. The plasma frequency is Drude's, unscreened. All electrons are taken to have one mean free path λ, which isn't calculated. Correlations that make electrons heavier are left out.", "These are the figures of the magnetic order that is given, and can change much with that order.", "The remaining notes are on the crystal's structure and ground state.", "r²SCAN puts the magnetic metals Cr, Fe and Co too low in energy beside many of their compounds, so one that has been made can seem unstable, most of all where that element is among its competing phases.", "r²SCAN can give a metal moments that are too large, or that the real one lacks, and can choose the wrong order."], "caution": "Some of these results are doubtful; see the notes after them.", "values": {"plasma_frequency_eV": 7.15, "rms_fermi_velocity_1e5_m_per_s": 5.38, "resistivity_times_mean_free_path_1e-16_ohm_m2": 7.1, "lowest_plasma_frequency_eV": 6.93, "highest_plasma_frequency_eV": 7.3, "resistivity_times_mean_free_path_along_best_axis_1e-16_ohm_m2": 6.12, "resistivity_times_mean_free_path_along_worst_axis_1e-16_ohm_m2": 8.22, "spin_polarisation_of_current_percent": 64}, "structure": {"cell": {"a": 4.675, "b": 3.981, "c": 4.883, "beta": 100.05}, "sites": [["Fe", "2m", 0.2486, 0, 0.3722], ["Co", "1b", 0, 0.5, 0], ["Co", "1f", 0, 0.5, 0.5], ["Co", "2m", 0.2477, 0, 0.8733], ["Co", "2n", 0.4989, 0.5, 0.248]], "relaxed_in": "r²SCAN", "starting_structure": "a calculated one from the Alexandria database"}, "ground_state": {"method": "r²SCAN", "program": "dft", "energy_above_hull_meV_per_atom": 23, "magnetic_order": "ferromagnetic"}, "notes_on_the_results": {"notes": ["The plasma frequency is 7.30 eV along c, 7.20 normal to the bc plane and 6.93 along b, with a root mean square of 7.15.", "The resistivity times λ is 6.12 × 10⁻¹⁶ Ω m² at 5° from the normal to the ab plane, 7.27 at 5° from a and 8.22 along b, with a harmonic mean of 7.10.", "The mean plasma frequency is 6.47 eV for the majority spin and 3.02 eV for the minority spin, which add in squares. In these sums the two spins have 0.13 and 0.62 states per eV and atom, with root-mean-square velocities of 11.7 and 2.50 × 10⁵ m/s. With one relaxation time, the current's spin polarisation is 64%, in favour of the majority spin.", "A check of the slopes at some points suggests that the interpolation makes the plasma frequency about 4% too low."]}, "run_times": {"this_property": ["r²SCAN single point with band energies, 53 runs (8 atoms, 960 k-points, spin-polarised): from 27 s to 92 s (both of those: bands at 424 k-points) on 16 vCPUs (Intel Xeon), summing to 40 min.", "BoltzTraP2, band interpolation and Boltzmann transport, 3 runs (8 atoms, 16 bands): from 38 s (640 irreducible k-points) to 44 s (1,680 irreducible k-points) on 4 vCPUs (Intel Xeon), summing to 2.0 min.", "BoltzTraP2, band interpolation and Boltzmann transport, 2 runs (8 atoms, 16 bands): 90 s (4,631 irreducible k-points) and 13 min (13,160 irreducible k-points) on 32 vCPUs (Intel Xeon).", "Together these used 19 vCPU-hours."]}}